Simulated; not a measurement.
{"formula": "Ti5Pt2C3", "space_group": "R-3m", "property": "electric field gradients and quadrupole couplings", "method": {"name": "r²SCAN", "program": "dft", "known_error": "These runs use's own PAW data, which differ from the ground state's."}, "notes": ["The gradients are for atoms at rest. Vzz is the tensor's principal value of largest size. A coupling is the size of eQVzz/h, for the isotope's tabulated quadrupole moment Q (Stone, IAEA, INDC(NDS)-0833, 2021). A site's number counts its element's sites in the structure's order.", "Spin–orbit coupling is left out, which can move the gradients at and beside Pt. In our tests it moved some heavy elements' by next to nothing, and Bi's in Bi₂Se₃ by over half.", "We haven't compared a gradient at Pt with measurement, so the known error doesn't cover it."], "caution": "Some of these results are doubtful; see the notes after them.", "values": {"sites": {"Ti1": {"Vzz_1e21_V_per_m2": -0.3, "asymmetry": 0.0, "isotope": "49Ti", "quadrupole_coupling_size_MHz": 1.79, "highest_NQR_line_MHz": 0.384}, "Ti2": {"Vzz_1e21_V_per_m2": -0.48, "asymmetry": 0.0, "isotope": "49Ti", "quadrupole_coupling_size_MHz": 2.85, "highest_NQR_line_MHz": 0.611}, "Ti3": {"Vzz_1e21_V_per_m2": 0.29, "asymmetry": 0.0, "isotope": "49Ti", "quadrupole_coupling_size_MHz": 1.73, "highest_NQR_line_MHz": 0.37}, "Pt": {"Vzz_1e21_V_per_m2": 7.97, "asymmetry": 0.0, "Vzz_axis": "along c"}, "C1": {"Vzz_1e21_V_per_m2": 0.1, "asymmetry": 0.0}, "C2": {"Vzz_1e21_V_per_m2": 0.25, "asymmetry": 0.0}}}, "structure": {"cell": {"a": 3.027, "c": 47.284}, "sites": [["Ti", "3a", 0, 0, 0], ["Ti", "6c", 0, 0, 0.1921], ["Ti", "6c", 0, 0, 0.282], ["Pt", "6c", 0, 0, 0.0965], ["C", "3b", 0, 0, 0.5], ["C", "6c", 0, 0, 0.3608]], "relaxed_in": "r²SCAN", "starting_structure": "a calculated one, made by putting other elements into a structure from the Materials Project or the Crystallography Open Database and relaxing it with the learned potential PET-OMat"}, "ground_state": {"method": "r²SCAN", "program": "dft", "energy_above_hull_meV_per_atom": 59, "magnetic_order": "none"}, "notes_on_the_results": {"notes": ["At Pt, a coarser mesh of k-points changes the gradient by 7%.", "By Löwdin's projections in the DFT code, Pt's d orbitals hold 8.99 electrons, and dxy + dx²−y² − (dxz + dyz)/2 − dz² is +0.17, with z along the axis of Vzz. These counts move charge from anions to cations, so they compare only between sites with like neighbours, and to about 0.03 electron. A positive imbalance makes Vzz more positive, but uneven p orbitals, which aren't counted, often outweigh it.", "The gradient at Pt is what is left of large parts that cancel.", "At Ti1, Ti2, Ti3, C1 and C2, a coarser mesh of k-points may change the gradient by up to a quarter, or by 0.04 × 10²¹ V/m² where it is small."]}, "run_times": {"this_property": ["r²SCAN single point with electric field gradients (10 atoms, 3,698 k-points): 82 s on 4 vCPUs (Intel Xeon).", "r²SCAN single point with electric field gradients on a coarser k-mesh as a check (10 atoms, 1,728 k-points): 83 s on 4 vCPUs (Intel Xeon).", "r²SCAN single point (10 atoms, 1,024 k-points): 24 s on 4 vCPUs (AMD EPYC).", "Together these used 13 vCPU-minutes."]}}